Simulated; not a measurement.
{"material": "W₂B on O-terminated diamond(110)", "family": "contacts to diamond", "design": {"semiconductor": "diamond", "face": "(110)", "contact": "W2B", "termination": "O"}, "name": "W₂B on O-terminated diamond(110)", "semiconductor": "diamond", "semiconductor_face": "(110)", "contact": "W2B", "contact_structure": "relaxed from COD 1511333", "contact_space_group": "I4/mcm", "spin": "none, so any magnetic order is left out", "terminating_element": "O", "segregated_element": null, "method": "Periodic cells of alternating semiconductor and contact, each with two interfaces and its own orientation of the contact, which takes the strain. The learned potential PET-MAD chose each cell's endings and arrangement. Our DFT code then relaxed all but the semiconductor's middle in r²SCAN (PAW, 480 eV). A barrier joins r²SCAN's Fermi level to the bulk's HSE06 band edges through the electrostatic potential in that middle, with spin–orbit coupling in the valence edge. It and the interface energy are means of the cell's two interfaces. The interface energy is against the bulk semiconductor and the strained contact, whose strain energy is the learned potential's, at the chemical potentials given, which are in the middle of any range that is left free, and against the pure element for any added atoms. That with no reservoir has each cell at the potentials that favour it least, of those that the two crystals allow. A relaxation has settled once its forces are under 0.12 eV/Å and the next step promises under 0.03 eV, or once they are under 0.35 eV/Å and two steps have gained under 0.03 eV.", "check_against_measurements": {"summary": "This method failed its comparison with measurements on such contacts. Against published hole barriers of 38 contacts on bare or terminated diamond, it was 0.62 eV off (root mean square), and 0.31 eV too high on average. The difference between two contacts or terminations was 0.66 eV off, which ties with the 0.67 eV of predicting none. Compounds and interface energies are unchecked. That comparison came before terminated faces were made to keep their order, and a rerun of most of those cases was no better. The calculated gap is 5.30 eV, against a measured 5.47 (as quoted by Baumann and Nemanich, Journal of Applied Physics 83, 2072, 1998). So these values are this method's, and aren't known to be a real contact's.", "properties": {}}, "notes": ["with one cell, the barrier is that of the arrangement found, and another search could give a different one", "the interface energy includes the added atoms' binding, against their own gas or crystal, so it can be negative", "every interface is clean and at 0 K; the search lets the outer 3 to 4 Å of each crystal mix, which for a reactive metal can take up most or all of the contact, as that may be only 11 Å thick", "the search is short and can miss the lowest arrangement, and the barriers have no image lowering or band bending", "the k-mesh is shifted to leave out the zone's centre, so states at a band's very edge aren't sampled; a negative barrier means that the Fermi level lies in the band, and its size is rough", "VASP supplied the band edges' small steps from the k-mesh to the true extrema, and the spin–orbit shift", "each face has one terminating atom for each of its outer atoms, and the search favoured arrangements that keep that layer on it under the contact"], "caution": "Some of these results are doubtful; see the notes after them.", "electron_barrier_eV": 3.15, "hole_barrier_eV": 2.15, "hse06_band_gap_eV": 5.3, "interface_energy_J_per_m2": -0.19, "interface_energy_with_no_reservoir_J_per_m2": -0.19, "values_are": "means over the cells", "cells_without_a_result": 0, "barrier_standard_error_eV": 0.52, "barrier_standard_error_is": "from the 0.52 eV by which such a contact's cells usually scatter", "chemical_potentials_against_the_elements_eV": {"C": 0.0, "W": -0.2, "B": -0.4}, "cells": [{"contact_face": "(100)", "contact_strains_percent": [5.8, -3.9], "area_angstrom2": 53.8, "formula": "C168B20O24W40", "electron_barrier_eV": 3.15, "hole_barrier_eV": 2.15, "interface_energy_J_per_m2": -0.19, "rough_electron_barriers_at_the_semiconductors_upper_and_lower_faces_from_the_field_in_its_middle_eV": [3.62, 2.68], "k_mesh": [6, 4, 1], "largest_force_eV_per_angstrom": 0.206, "relaxation_settled": true, "thickest_mixed_layer_angstrom": 0.0, "contact_atoms": 60, "contact_atoms_over_3.6_angstrom_from_the_semiconductors": 44, "structure_from_the_learned_potential": {"lattice_angstrom": [[5.035, 0.0, 0.0], [0.0, 10.682, 0.0], [-1.063, 0.921, 33.923]], "species": ["B", "B", "B", "B", "W", "W", "W", "W", "W", "W", "W", "W", "B", "B", "B", "B", "O", "O", "O", "O", "O", "O", "O", "O", "O", "O", "O", "O", "C", "C", "C", "C", "C", "C", "C", "C", "C", "C", "C", "C", "C", "C", "C", "C", "C", "C", "C", "C", "C", "C", "C", "C", "C", "C", "C", "C", "C", "C", "C", "C", "C", "C", "C", "C", "C", "C", "C", "C", "C", "C", "C", "C", "C", "C", "C", "C", "C", "C", "C", "C", "C", "C", "C", "C", "C", "C", "C", "C", "C", "C", "C", "C", "C", "C", "C", "C", "C", "C", "C", "C", "C", "C", "C", "C", "C", "C", "C", "C", "C", "C", "C", "C", "C", "C", "C", "C", "C", "C", "C", "C", "C", "C", "C", "C", "C", "C", "C", "C", "C", "C", "C", "C", "C", "C", "C", "C", "C", "C", "C", "C", "C", "C", "C", "C", "C", "C", "C", "C", "C", "C", "C", "C", "C", "C", "C", "C", "C", "C", "C", "C", "C", "C", "C", "C", "C", "C", "C", "C", "C", "C", "C", "C", "C", "C", "C", "C", "C", "C", "C", "C", "C", "C", "C", "C", "C", "C", "C", "C", "C", "C", "C", "C", "C", "C", "C", "C", "O", "O", "O", "O", "O", "O", "O", "O", "O", "O", "O", "O", "W", "W", "W", "W", "W", "W", "W", "W", "B", "B", "B", "B", "W", "W", "W", "W", "W", "W", "W", "W", "B", "B", "B", "B", "W", "W", "W", "W", "W", "W", "W", "W", "B", "B", "B", "B", "W", "W", "W", "W", "W", "W", "W", "W"], "cartesian_positions_angstrom": [[5.039, 4.645, -11.785], [2.132, 4.613, -11.794], [5.037, 9.956, -11.749], [2.117, 9.939, -11.744], [3.566, 0.985, -11.046], [3.588, 6.332, -11.005], [1.047, 2.832, -10.9], [1.041, 8.094, -10.882], [3.637, 9.136, -9.89], [3.576, 3.883, -9.93], [1.141, 5.426, -9.811], [1.115, 0.113, -9.817], [2.464, 1.851, -9.367], [2.095, 7.575, -9.031], [4.438, 1.538, -9.121], [-0.016, 7.731, -8.689], [5.04, 2.787, -9.128], [2.498, 6.389, -8.449], [4.985, 9.968, -8.424], [2.508, 10.013, -8.434], [2.493, 2.87, -8.448], [4.998, 6.392, -8.378], [1.184, 4.507, -8.002], [3.804, 8.142, -7.996], [1.207, 8.134, -7.994], [3.822, 4.474, -7.964], [1.249, 1.063, -7.979], [3.894, 1.098, -7.932], [2.517, 9.75, -6.999], [0.004, 9.758, -6.975], [2.498, 6.102, -6.952], [2.53, 2.636, -6.924], [-0.012, 6.105, -6.917], [1.235, 5.26, -6.885], [3.772, 5.26, -6.89], [3.787, 8.925, -6.852], [1.241, 1.846, -6.888], [0.015, 2.65, -6.702], [1.263, 8.916, -6.842], [3.825, 1.869, -6.832], [-0.004, 7.121, -5.711], [2.517, 7.121, -5.729], [2.521, 0.032, -5.725], [0.006, 0.032, -5.716], [2.515, 3.578, -5.68], [0.008, 3.58, -5.615], [1.257, 7.997, -5.659], [3.774, 8.0, -5.665], [1.261, 4.438, -5.62], [3.769, 4.436, -5.619], [1.262, 0.898, -5.656], [3.783, 0.898, -5.643], [-0.0, 6.228, -4.416], [2.518, 9.789, -4.434], [-0.0, 9.79, -4.427], [1.259, 8.896, -4.411], [2.515, 2.659, -4.406], [2.521, 6.232, -4.424], [3.774, 5.34, -4.397], [-0.0, 2.668, -4.365], [1.265, 5.347, -4.402], [3.776, 8.896, -4.408], [3.774, 1.77, -4.385], [1.258, 1.775, -4.391], [0.0, 7.121, -3.147], [3.777, 4.451, -3.147], [0.0, 0.0, -3.147], [3.777, 8.011, -3.147], [0.0, 3.561, -3.147], [3.777, 0.89, -3.147], [2.518, 7.121, -3.147], [1.259, 4.451, -3.147], [2.518, 0.0, -3.147], [1.259, 8.011, -3.147], [2.518, 3.561, -3.147], [1.259, 0.89, -3.147], [1.259, 8.902, -1.888], [0.0, 6.231, -1.888], [1.259, 1.78, -1.888], [0.0, 9.792, -1.888], [1.259, 5.341, -1.888], [0.0, 2.67, -1.888], [3.777, 8.902, -1.888], [2.518, 6.231, -1.888], [3.777, 1.78, -1.888], [2.518, 9.792, -1.888], [3.777, 5.341, -1.888], [2.518, 2.67, -1.888], [2.518, 0.0, -0.629], [1.259, 8.011, -0.629], [2.518, 3.561, -0.629], [1.259, 0.89, -0.629], [2.518, 7.121, -0.629], [1.259, 4.451, -0.629], [0.0, 0.0, -0.629], [3.777, 8.011, -0.629], [0.0, 3.561, -0.629], [3.777, 0.89, -0.629], [0.0, 7.121, -0.629], [3.777, 4.451, -0.629], [3.777, 1.78, 0.629], [2.518, 9.792, 0.629], [3.777, 5.341, 0.629], [2.518, 2.67, 0.629], [3.777, 8.902, 0.629], [2.518, 6.231, 0.629], [1.259, 1.78, 0.629], [0.0, 9.792, 0.629], [1.259, 5.341, 0.629], [0.0, 2.67, 0.629], [1.259, 8.902, 0.629], [0.0, 6.231, 0.629], [0.0, 3.561, 1.888], [3.777, 0.89, 1.888], [0.0, 7.121, 1.888], [3.777, 4.451, 1.888], [0.0, 0.0, 1.888], [3.777, 8.011, 1.888], [2.518, 3.561, 1.888], [1.259, 0.89, 1.888], [2.518, 7.121, 1.888], [1.259, 4.451, 1.888], [2.518, 0.0, 1.888], [1.259, 8.011, 1.888], [1.259, 5.341, 3.147], [0.0, 2.67, 3.147], [1.259, 8.902, 3.147], [0.0, 6.231, 3.147], [1.259, 1.78, 3.147], [0.0, 9.792, 3.147], [3.777, 5.341, 3.147], [2.518, 2.67, 3.147], [3.777, 8.902, 3.147], [2.518, 6.231, 3.147], [3.777, 1.78, 3.147], [2.518, 9.792, 3.147], [2.516, 3.558, 4.394], [2.518, 7.124, 4.398], [1.259, 4.451, 4.405], [5.038, 3.557, 4.397], [3.778, 4.444, 4.399], [1.254, 8.006, 4.404], [3.776, 0.885, 4.41], [3.777, 8.013, 4.409], [5.037, 10.677, 4.406], [5.031, 7.119, 4.407], [2.515, -0.002, 4.411], [1.258, 0.889, 4.41], [2.518, 6.241, 5.648], [2.52, 2.667, 5.644], [5.036, 2.668, 5.648], [5.033, 6.233, 5.666], [5.031, 9.793, 5.664], [1.261, 5.348, 5.665], [3.78, 1.777, 5.67], [1.255, 8.905, 5.667], [3.773, 5.345, 5.656], [1.26, 1.779, 5.67], [3.772, 8.904, 5.677], [2.514, 9.791, 5.678], [2.518, 3.558, 6.88], [5.035, 3.554, 6.89], [2.513, 7.129, 6.894], [1.257, 4.446, 6.919], [5.03, 10.683, 6.914], [3.779, 4.446, 6.912], [1.254, 8.02, 6.932], [5.036, 7.121, 6.931], [3.777, 8.013, 6.936], [1.259, 0.88, 6.943], [3.771, 0.886, 6.947], [2.517, -0.007, 6.955], [2.51, 2.668, 8.104], [2.52, 6.223, 8.111], [5.035, 2.673, 8.128], [-0.004, 9.804, 8.153], [5.033, 6.202, 8.169], [1.265, 5.359, 8.193], [3.77, 5.352, 8.191], [1.256, 1.797, 8.206], [3.771, 1.805, 8.209], [1.249, 8.923, 8.224], [3.781, 8.92, 8.224], [2.516, 9.787, 8.239], [2.513, 3.558, 9.295], [2.518, 7.101, 9.295], [5.033, 3.584, 9.312], [-0.001, 0.018, 9.375], [3.785, 7.932, 9.413], [1.253, 7.933, 9.413], [3.756, 4.396, 9.421], [1.273, 4.399, 9.42], [5.037, 7.058, 9.415], [1.247, 0.857, 9.5], [3.784, 0.855, 9.499], [2.514, 10.678, 9.529], [2.507, 2.703, 10.285], [5.035, 2.794, 10.367], [2.517, 6.331, 10.381], [5.031, 9.925, 10.425], [5.036, 6.362, 10.568], [2.514, 10.038, 10.718], [3.723, 8.238, 10.775], [1.31, 8.239, 10.774], [1.293, 4.619, 10.883], [3.738, 4.62, 10.885], [3.852, 1.108, 10.992], [1.18, 1.107, 10.997], [5.033, 3.753, 12.07], [5.032, 9.055, 12.077], [2.517, 2.061, 12.066], [2.516, 7.318, 12.06], [2.514, 4.687, 12.642], [5.033, 1.109, 12.707], [2.516, 10.052, 12.819], [5.035, 6.456, 12.89], [1.42, 8.258, 13.842], [3.611, 8.257, 13.842], [1.316, 2.898, 13.863], [3.708, 2.898, 13.865], [5.031, 9.979, 14.682], [2.513, 6.433, 14.772], [2.512, 1.102, 14.785], [5.032, 4.648, 14.729], [5.03, 2.018, 15.614], [5.032, 7.391, 15.578], [2.513, 3.867, 15.686], [2.512, 9.189, 15.694], [1.061, 0.218, 16.573], [1.05, 5.575, 16.583], [3.962, 0.22, 16.573], [3.973, 5.576, 16.583], [5.031, 9.096, 17.58], [5.03, 3.752, 17.578], [2.513, 7.28, 17.484], [2.512, 1.949, 17.472], [2.513, 10.044, 18.339], [2.512, 4.701, 18.332], [5.03, 1.172, 18.451], [5.03, 6.526, 18.449], [3.562, 8.234, 19.36], [3.576, 2.885, 19.342], [1.463, 8.234, 19.359], [1.445, 2.886, 19.345], [2.513, 6.42, 20.374], [2.51, 1.054, 20.3], [5.028, 4.605, 20.236], [5.031, 9.947, 20.242], [5.033, 7.352, 21.115], [5.022, 2.005, 21.144], [2.51, 9.196, 21.26], [2.508, 3.853, 21.192]]}, "structure_relaxed_in_r2scan": {"lattice_angstrom": [[5.035, 0.0, 0.0], [0.0, 10.682, 0.0], [-1.033, 0.941, 33.892]], "species": ["B", "B", "B", "B", "W", "W", "W", "W", "W", "W", "W", "W", "B", "B", "B", "B", "O", "O", "O", "O", "O", "O", "O", "O", "O", "O", "O", "O", "C", "C", "C", "C", "C", "C", "C", "C", "C", "C", "C", "C", "C", "C", "C", "C", "C", "C", "C", "C", "C", "C", "C", "C", "C", "C", "C", "C", "C", "C", "C", "C", "C", "C", "C", "C", "C", "C", "C", "C", "C", "C", "C", "C", "C", "C", "C", "C", "C", "C", "C", "C", "C", "C", "C", "C", "C", "C", "C", "C", "C", "C", "C", "C", "C", "C", "C", "C", "C", "C", "C", "C", "C", "C", "C", "C", "C", "C", "C", "C", "C", "C", "C", "C", "C", "C", "C", "C", "C", "C", "C", "C", "C", "C", "C", "C", "C", "C", "C", "C", "C", "C", "C", "C", "C", "C", "C", "C", "C", "C", "C", "C", "C", "C", "C", "C", "C", "C", "C", "C", "C", "C", "C", "C", "C", "C", "C", "C", "C", "C", "C", "C", "C", "C", "C", "C", "C", "C", "C", "C", "C", "C", "C", "C", "C", "C", "C", "C", "C", "C", "C", "C", "C", "C", "C", "C", "C", "C", "C", "C", "C", "C", "C", "C", "C", "C", "C", "C", "O", "O", "O", "O", "O", "O", "O", "O", "O", "O", "O", "O", "W", "W", "W", "W", "W", "W", "W", "W", "B", "B", "B", "B", "W", "W", "W", "W", "W", "W", "W", "W", "B", "B", "B", "B", "W", "W", "W", "W", "W", "W", "W", "W", "B", "B", "B", "B", "W", "W", "W", "W", "W", "W", "W", "W"], "cartesian_positions_angstrom": [[4.908, 4.644, -11.812], [2.215, 4.606, -11.805], [4.989, 9.955, -11.728], [2.136, 9.932, -11.744], [3.553, 0.941, -11.035], [3.568, 6.314, -10.98], [1.044, 2.86, -10.912], [1.006, 8.1, -10.83], [3.581, 9.122, -9.955], [3.558, 3.876, -9.922], [1.133, 5.416, -9.815], [1.11, 0.125, -9.8], [2.379, 1.859, -9.379], [2.086, 7.572, -9.004], [4.404, 1.516, -9.108], [0.001, 7.726, -8.69], [5.014, 2.757, -9.111], [2.511, 6.38, -8.424], [5.007, 9.929, -8.408], [2.509, 9.975, -8.419], [2.483, 2.843, -8.419], [4.986, 6.378, -8.36], [1.196, 4.503, -7.994], [3.811, 8.118, -7.982], [1.212, 8.085, -7.917], [3.829, 4.424, -7.917], [1.239, 1.017, -7.933], [3.874, 1.067, -7.916], [2.518, 9.737, -7.005], [0.008, 9.758, -6.98], [2.504, 6.108, -6.95], [2.528, 2.639, -6.938], [-0.018, 6.11, -6.916], [1.233, 5.265, -6.89], [3.774, 5.252, -6.882], [3.793, 8.912, -6.863], [1.242, 1.838, -6.892], [0.008, 2.667, -6.74], [1.263, 8.913, -6.823], [3.82, 1.858, -6.838], [-0.003, 7.121, -5.71], [2.514, 7.118, -5.719], [2.521, 0.034, -5.731], [0.004, 0.037, -5.718], [2.514, 3.575, -5.685], [0.002, 3.576, -5.618], [1.259, 8.002, -5.637], [3.775, 8.0, -5.663], [1.259, 4.436, -5.628], [3.767, 4.436, -5.612], [1.261, 0.904, -5.653], [3.782, 0.904, -5.643], [-0.001, 6.226, -4.42], [2.52, 9.792, -4.434], [0.0, 9.791, -4.432], [1.26, 8.9, -4.399], [2.517, 2.66, -4.413], [2.516, 6.227, -4.42], [3.771, 5.342, -4.395], [-0.0, 2.663, -4.372], [1.262, 5.34, -4.402], [3.776, 8.897, -4.412], [3.776, 1.775, -4.388], [1.259, 1.776, -4.394], [0.0, 7.121, -3.147], [3.777, 4.451, -3.147], [0.0, 0.0, -3.147], [3.777, 8.011, -3.147], [0.0, 3.561, -3.147], [3.777, 0.89, -3.147], [2.518, 7.121, -3.147], [1.259, 4.451, -3.147], [2.518, 0.0, -3.147], [1.259, 8.011, -3.147], [2.518, 3.561, -3.147], [1.259, 0.89, -3.147], [1.259, 8.902, -1.888], [0.0, 6.231, -1.888], [1.259, 1.78, -1.888], [0.0, 9.792, -1.888], [1.259, 5.341, -1.888], [0.0, 2.67, -1.888], [3.777, 8.902, -1.888], [2.518, 6.231, -1.888], [3.777, 1.78, -1.888], [2.518, 9.792, -1.888], [3.777, 5.341, -1.888], [2.518, 2.67, -1.888], [2.518, 0.0, -0.629], [1.259, 8.011, -0.629], [2.518, 3.561, -0.629], [1.259, 0.89, -0.629], [2.518, 7.121, -0.629], [1.259, 4.451, -0.629], [0.0, 0.0, -0.629], [3.777, 8.011, -0.629], [0.0, 3.561, -0.629], [3.777, 0.89, -0.629], [0.0, 7.121, -0.629], [3.777, 4.451, -0.629], [3.777, 1.78, 0.629], [2.518, 9.792, 0.629], [3.777, 5.341, 0.629], [2.518, 2.67, 0.629], [3.777, 8.902, 0.629], [2.518, 6.231, 0.629], [1.259, 1.78, 0.629], [0.0, 9.792, 0.629], [1.259, 5.341, 0.629], [0.0, 2.67, 0.629], [1.259, 8.902, 0.629], [0.0, 6.231, 0.629], [0.0, 3.561, 1.888], [3.777, 0.89, 1.888], [0.0, 7.121, 1.888], [3.777, 4.451, 1.888], [0.0, 0.0, 1.888], [3.777, 8.011, 1.888], [2.518, 3.561, 1.888], [1.259, 0.89, 1.888], [2.518, 7.121, 1.888], [1.259, 4.451, 1.888], [2.518, 0.0, 1.888], [1.259, 8.011, 1.888], [1.259, 5.341, 3.147], [0.0, 2.67, 3.147], [1.259, 8.902, 3.147], [0.0, 6.231, 3.147], [1.259, 1.78, 3.147], [0.0, 9.792, 3.147], [3.777, 5.341, 3.147], [2.518, 2.67, 3.147], [3.777, 8.902, 3.147], [2.518, 6.231, 3.147], [3.777, 1.78, 3.147], [2.518, 9.792, 3.147], [2.518, 3.557, 4.4], [2.518, 7.12, 4.401], [1.259, 4.448, 4.404], [5.036, 3.557, 4.402], [3.777, 4.449, 4.404], [1.26, 8.011, 4.408], [3.777, 0.884, 4.408], [3.776, 8.011, 4.407], [5.035, 10.676, 4.406], [5.036, 7.122, 4.409], [2.518, -0.005, 4.416], [1.259, 0.883, 4.408], [2.518, 6.233, 5.65], [2.518, 2.663, 5.646], [5.036, 2.663, 5.653], [5.036, 6.233, 5.668], [5.036, 9.792, 5.661], [1.258, 5.341, 5.666], [3.776, 1.773, 5.668], [1.258, 8.902, 5.674], [3.778, 5.341, 5.666], [1.261, 1.773, 5.668], [3.778, 8.902, 5.673], [2.518, 9.789, 5.686], [2.518, 3.554, 6.882], [5.036, 3.555, 6.891], [2.518, 7.124, 6.894], [1.26, 4.442, 6.924], [5.035, 10.681, 6.911], [3.777, 4.442, 6.924], [1.259, 8.015, 6.939], [5.036, 7.124, 6.934], [3.777, 8.016, 6.939], [1.258, 0.884, 6.951], [3.777, 0.885, 6.95], [2.518, 0.001, 6.96], [2.518, 2.668, 8.108], [2.518, 6.223, 8.11], [5.035, 2.672, 8.13], [-0.0, 9.805, 8.147], [5.036, 6.207, 8.182], [1.264, 5.356, 8.196], [3.773, 5.357, 8.196], [1.26, 1.803, 8.214], [3.776, 1.802, 8.214], [1.253, 8.922, 8.22], [3.782, 8.922, 8.221], [2.517, 9.787, 8.24], [2.518, 3.552, 9.303], [2.518, 7.106, 9.29], [5.036, 3.578, 9.316], [-0.0, 0.016, 9.368], [3.783, 7.942, 9.412], [1.252, 7.942, 9.411], [3.757, 4.4, 9.423], [1.279, 4.4, 9.424], [5.035, 7.054, 9.439], [1.247, 0.859, 9.504], [3.789, 0.86, 9.504], [2.518, 10.675, 9.536], [2.518, 2.718, 10.307], [5.035, 2.808, 10.385], [2.518, 6.342, 10.373], [5.034, 9.909, 10.399], [5.035, 6.398, 10.615], [2.518, 10.06, 10.745], [3.707, 8.258, 10.75], [1.329, 8.258, 10.749], [1.281, 4.651, 10.849], [3.753, 4.65, 10.848], [3.858, 1.116, 10.948], [1.177, 1.114, 10.949], [5.035, 3.778, 12.047], [5.035, 9.065, 12.071], [2.517, 2.031, 12.066], [2.517, 7.324, 12.034], [2.517, 4.682, 12.608], [5.034, 1.112, 12.607], [2.517, 10.03, 12.823], [5.032, 6.476, 12.834], [1.285, 8.237, 13.846], [3.746, 8.238, 13.847], [1.245, 2.888, 13.834], [3.788, 2.886, 13.833], [5.034, 10.019, 14.696], [2.519, 6.44, 14.698], [2.514, 1.121, 14.72], [5.034, 4.682, 14.734], [5.033, 1.958, 15.616], [5.034, 7.329, 15.646], [2.519, 3.814, 15.602], [2.516, 9.131, 15.64], [1.285, 0.221, 16.542], [1.286, 5.577, 16.548], [3.747, 0.222, 16.542], [3.746, 5.578, 16.555], [5.035, 9.162, 17.505], [5.032, 3.809, 17.477], [2.52, 7.346, 17.523], [2.514, 2.013, 17.503], [2.519, 10.005, 18.36], [2.516, 4.656, 18.377], [5.036, 1.137, 18.345], [5.04, 6.494, 18.345], [3.762, 8.248, 19.319], [3.777, 2.906, 19.301], [1.285, 8.251, 19.329], [1.258, 2.909, 19.3], [2.522, 6.504, 20.292], [2.519, 1.138, 20.235], [5.032, 4.662, 20.24], [5.037, 9.994, 20.242], [5.044, 7.361, 21.113], [5.033, 2.013, 21.127], [2.525, 9.214, 21.205], [2.523, 3.83, 21.128]]}}], "notes_on_the_results": {"notes": ["in cell 1 some or most of the terminating atoms have left the carbon, so the face is no longer as it's named"]}, "run_times": ["structure search with the learned potential PET-MAD (252 atoms): 1,944 s on 16 vCPUs (AMD EPYC).", "r²SCAN relaxation in our DFT code (252 atoms): 1,172 s on 16 vCPUs (AMD EPYC).", "r²SCAN single point in our DFT code (252 atoms): 1,023 s on 16 vCPUs (AMD EPYC)."]}